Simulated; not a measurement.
{"formula": "FeHfSbO6", "space_group": "P4_2nm", "property": "lattice thermal conductivity", "of": {"temperature_K": 600}, "method": {"name": "the phonons' Boltzmann equation with three-phonon, four-phonon and isotope scattering but none by spins, and wave-like tunnelling between branches, on forces from r²SCAN+U", "program": "The DFT code, phono3py 4.13 and FourPhonon 1.3, with our own scripts for the force constants", "known_error": "In our test of r²SCAN near 300 K on 44 crystals that are bonded in three dimensions, it lay typically 13% above single crystals' measured values and 50% above polycrystals', and one in ten was off by a factor of 2. None of those was a metal or a magnet, or held hydrogen."}, "notes": ["The crystal is taken as perfectly ordered, and any mixing of its elements on one kind of site, as in a solid solution, would usually lower the conductivity, and greatly if their masses differ widely.", "The conductivity is a mean over directions, for the perfect lattice as it is at 0 K, whether or not that survives to this temperature.", "The force constants were fitted to the forces in 40 randomly displaced supercells, with Born charges found by perturbation theory with PBEsol+U, on the crystal as relaxed in that, with a U of 3.5 eV on Fe.", "The strongest bonds set the cubic forces' share, which says little of a loosely held atom.", "The carriers' medians are weighted by the heat that each mode carries, and that of the free path needn't be the product of the other two. These medians follow whichever modes still carry the heat, so more scattering can raise them.", "Branches are counted from the lowest at each wavevector.", "The phonons' mesh has 405 wavevectors, and a listed mode's share of the heat is that of all its equivalent wavevectors together. The modes nearest Γ also stand for the longer waves that the mesh misses, so their shares, and those of the lowest frequencies, depend on the mesh.", "Tunnelling between branches is in the conductivity, and is left out of the shares of the heat and of the medians.", "The heat capacity and the diffusivity too are the vibrations' alone.", "Wavevectors q are in the reciprocal axes of the conventional cell.", "The values leave out spin–orbit coupling.", "The remaining notes are on the crystal's structure and ground state.", "In our tests on oxides, the gap in r²SCAN with a U missed measured ones by 0.5 eV on average, and was about as often too wide as too narrow.", "r²SCAN+U can choose the wrong magnetic order, or give one to a crystal that really has none."], "structure": {"cell": {"a": 4.722, "c": 9.38}, "sites": [["Fe", "2a", 0, 0, 0], ["Hf", "2a", 0, 0, 0.3309], ["Sb", "2a", 0, 0, 0.6662], ["O", "4c", 0.1892, 0.1892, 0.8293], ["O", "4c", 0.1957, 0.1957, 0.5063], ["O", "4c", 0.2018, 0.2018, 0.1645]], "relaxed_in": "r²SCAN+U (U = 2.5 eV on Fe)", "starting_structure": "a guess, made by putting other elements into another crystal's structure, and relaxing or resizing it with learned potentials"}, "values": {"conductivity_W_per_m_K": 5.6, "conductivity_by_axis_W_per_m_K": {"a": 5.6, "b": 5.6, "c": 5.6}, "isotopically_pure_conductivity_W_per_m_K": 5.6, "conductivity_in_100_nm_grains_W_per_m_K": 4.1, "conductivity_by_axis_within_one_100_nm_grain_W_per_m_K": {"a": 4.3, "b": 4.3, "c": 3.7}, "frequency_below_which_heat_is_carried_in_100_nm_grains_cm-1": {"50%": 83, "90%": 269}, "percent_of_heat_by_the_lowest_three_branches_in_100_nm_grains": 58, "lattice_thermal_diffusivity_mm2_per_s": 1.7, "isochoric_heat_capacity_MJ_per_m3_K": 3.28, "heat_carriers": {"median_free_path_nm": 31, "median_speed_km_per_s": 3.2, "median_lifetime_ps": 8.7, "percent_of_heat_capacity_that_carries_half_the_heat": 0.61}, "frequency_below_which_heat_is_carried_cm-1": {"50%": 72, "90%": 212}, "percent_of_heat_by_frequency_cm-1": {"0 to 50": 30, "50 to 100": 43, "100 to 150": 12, "150 to 200": 4, "200 to 250": 3, "250 to 300": 2, "300 to 350": 1, "over 350": 4}, "percent_of_heat_by_branch": {"1": 30, "2": 18, "3": 21, "4": 4, "5": 7, "6": 3, "7 to 54": 18}, "modes_that_carry_the_most_heat": [{"branch": 3, "at": "q = (1/9, 0, 1/5)", "equivalent_wavevectors": 8, "frequency_cm-1": 72, "speed_km_per_s": 6.3, "lifetime_ps": 11, "percent_of_heat": 5.4}, {"branch": 1, "at": "q = (1/9, 0, 0)", "equivalent_wavevectors": 4, "frequency_cm-1": 29, "speed_km_per_s": 3.6, "lifetime_ps": 48, "percent_of_heat": 4.8}, {"branch": 3, "at": "q = (0, 0, 1/5)", "equivalent_wavevectors": 2, "frequency_cm-1": 55, "speed_km_per_s": 7.5, "lifetime_ps": 25, "percent_of_heat": 4.7}, {"branch": 3, "at": "q = (1/9, 0, 0)", "equivalent_wavevectors": 4, "frequency_cm-1": 47, "speed_km_per_s": 5.9, "lifetime_ps": 16, "percent_of_heat": 4.3}, {"branch": 1, "at": "q = (1/9, 0, 1/5)", "equivalent_wavevectors": 8, "frequency_cm-1": 37, "speed_km_per_s": 3.4, "lifetime_ps": 28, "percent_of_heat": 4.1}, {"branch": 1, "at": "q = (1/9, 1/9, 1/5)", "equivalent_wavevectors": 8, "frequency_cm-1": 37, "speed_km_per_s": 2.8, "lifetime_ps": 30, "percent_of_heat": 2.6}, {"branch": 2, "at": "q = (1/9, 0, 1/5)", "equivalent_wavevectors": 8, "frequency_cm-1": 47, "speed_km_per_s": 4.4, "lifetime_ps": 10, "percent_of_heat": 2.4}, {"branch": 1, "at": "q = (0, 0, 1/5)", "equivalent_wavevectors": 2, "frequency_cm-1": 26, "speed_km_per_s": 3.5, "lifetime_ps": 58, "percent_of_heat": 2.4}], "heat_capacity_weighted_anharmonic_linewidth_percent_of_frequency": 3.3, "cubic_forces_at_classical_thermal_displacements_percent_of_harmonic": 19, "four_phonon_percent_of_heat_carrying_phonons_scattering": 7, "tunnelling_percent_of_conductivity": 12}, "ground_state": {"method": "r²SCAN+U", "program": "dft", "energy_above_hull_meV_per_atom": 25, "magnetic_order": "antiferromagnetic"}, "notes_on_the_results": {"notes": ["The forces are those of the antiferromagnetic state that was calculated, at 0 K. Its spins then have less symmetry than the crystal, so the fit averages the force constants over their domains, and misses the harmonic forces by 1.0%. Heat that the spins carry is left out, and so is their scattering of phonons. That scattering would lower the lattice's part, above all where the spins are disordered. In our test at 300 K, MnF₂, MnO and MnTe, and NiO and Fe₂O₃ with a U, came out at 0.7 to 1.4 times their measured conductivities, but Cr₂O₃ at 3.4 times.", "The conductivity would be 7% higher without four-phonon scattering, and unchanged in the relaxation-time approximation.", "Our own correction for the longest sound waves, which phono3py's mesh samples poorly, gives 14% of the conductivity.", "The grains' walls are taken to scatter every phonon. The conductivity in grains includes 0.70 W/(m K) of tunnelling, which was calculated again with the walls' scattering added to the modes' widths. The values by axis within one grain include tunnelling.", "Tunnelling isn't calculated again for the mean values without four-phonon scattering and with one isotope of each element, but is held at 0.70 W/(m K).", "By the fitted force constants, the lowest optical mode at Γ is 80 cm⁻¹, moving the atoms mostly perpendicular to c, with 78% of its kinetic energy on Hf and 15% on Sb; and the lowest mode of the waves that double the cell, at Z, is 55 cm⁻¹, moving the atoms mostly perpendicular to c, with 58% of its kinetic energy on Hf, 21% on Sb and 12% on O. A mode can be low because its atoms are heavy, so these shares needn't show which atom is held most loosely.", "A separate calculation of its harmonic spectrum, by frozen waves, found no imaginary mode at its own wavevectors."]}, "run_times": {"this_property": ["Drawing of randomly displaced supercells: 2 s on 4 vCPUs (AMD EPYC).", "r²SCAN+U single point, 44 runs (spin-polarised): from 27 s (108 atoms, 3 k-points) to 1.9 min (180 atoms, 4 k-points) on 16 vCPUs (AMD EPYC), summing to 40 min.", "PBEsol+U single point (36 atoms, 24 k-points, spin-polarised): 21 s on 4 vCPUs (AMD EPYC).", "PBEsol+U single point (36 atoms, 90 k-points, spin-polarised): 51 s on 16 vCPUs (AMD EPYC).", "PBEsol+U relaxation (36 atoms, 24 k-points, spin-polarised, 5 steps): 25 s on 16 vCPUs (AMD EPYC).", "PBEsol+U single point with band energies, 2 runs (36 atoms, 90 k-points, spin-polarised): 63 s (bands at 19 k-points) and 94 s (bands at 75 k-points) on 16 vCPUs (AMD EPYC).", "PBEsol+U DFPT permittivity and Born charges with their ground state (36 atoms, 32 k-points, further k-points of its own for the field's response, spin-polarised): 3.1 min on 16 vCPUs (AMD EPYC).", "phono3py and FourPhonon, phonon Boltzmann transport with three-phonon scattering and randomly sampled four-phonon processes, after a fit of force constants to given forces (18 atoms, 405 three-phonon q-points): 4.4 min on 16 vCPUs (AMD EPYC).", "Together these used 14 vCPU-hours."]}}